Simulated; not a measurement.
{"formula": "Ti3SeBr4Cl3", "space_group": "P3", "property": "refractive index and optical absorption", "method": {"name": "r²SCAN+U+rVV10 by independent particles, moved to HSE06's gap, without excitons, local fields, phonons or spin–orbit coupling", "program": "dft", "known_error": "We have no test on magnets, and in our tests on 54 other crystals with direct gaps over 1.2 eV, it missed the refractive index measured below the gap by 3% on average."}, "notes": ["In a magnet one shift for all transitions is crude, and those within an ion's own shell, which colour many such crystals, are missing. Local fields would lower the index and the absorption most for light polarised perpendicular to its layers. In our tests on four layered semiconductors, that index less the one within the layers was 0.2 to 0.6 too high, so a large birefringence may be half the real one, and a small one many times too small or of the wrong sign.", "HSE06 can hold up moments and open a false gap in a compound that is really a metal, as many with one d electron or a mixed valence are.", "The onsets share the error of HSE06's gap. In our tests on 44 magnetic insulators of 3d metals, HSE06 missed the measured gap, mostly an edge of absorption, by 0.7 eV on average, and was usually too wide.", "The remaining notes are on the crystal's structure and ground state.", "In our tests on five chlorides and bromides, the gap in r²SCAN with a U was up to 1.5 eV too narrow.", "r²SCAN+U+rVV10 can choose the wrong magnetic order, or give one to a crystal that really has none.", "A U can give moments to a compound with one d electron that really has none, as it does the metal SrVO₃, and VO₂, whose ions really pair.", "With a U, an order of the d orbitals can distort a crystal far more than it really does."], "caution": "The crystal's structure or ground state is in some doubt; see the notes after the results.", "values": {"refractive_index_at_long_wavelengths": 2.18, "electronic_permittivity": 4.73, "refractive_index_at_589_nm": 2.38, "refractive_index_at_589_nm_by_polarisation": {"across c": 2.46, "along c": 2.21}, "birefringence_at_long_wavelengths": 0.135, "birefringence_at_589_nm": 0.249, "abbe_number": null, "onset_of_direct_absorption_at_1_per_μm_eV": 2.38, "onset_above_band_gap_eV": 0.14, "onset_of_direct_absorption_at_10_per_μm_eV": 2.53, "direct_absorption_at_589_nm_per_μm": 0, "efficiency_of_an_ideal_solar_cell_0.5_μm_thick_by_direct_absorption_percent": 13.1}, "structure": {"cell": {"a": 7.323, "c": 6.097}, "sites": [["Ti", "3d", 0.1589, 0.3234, 0], ["Se", "1a", 0, 0, 0.7526], ["Br", "1b", "1/3", "2/3", 0.2661], ["Br", "3d", 0.3312, 0.1736, 0.2516], ["Cl", "3d", 0.0188, 0.5064, 0.7896]], "relaxed_in": "r²SCAN+U+rVV10 (U = 1.4 eV on Ti)", "starting_structure": "a calculated one, made by putting other elements into a structure from the Materials Project or the Crystallography Open Database and relaxing it with the learned potential PET-OMat"}, "ground_state": {"method": "r²SCAN+U+rVV10", "program": "dft", "energy_above_hull_meV_per_atom": 14, "magnetic_order": "ferromagnetic", "kind_of_order_is_decided_in_this_method": false}, "notes_on_the_results": {"notes": ["Every transition is moved up by 0.85 eV, which makes the least direct gap 2.38 eV, as in HSE06. The band gap in HSE06 is 2.24 eV, and without phonons nothing is absorbed between the two.", "The transition across r²SCAN+U+rVV10's least direct gap, at M, is weak: its Kane energy 2|p|²/m is 0.04 eV, as a mean over polarisations (0.05 across c and 0.00 along c). The first transition at that point whose mean Kane energy is 1 eV or more lies 2.29 eV higher.", "The polarisations' onsets lie close together: their spread, from where one reaches 1 per μm to where all do, is 0.02 eV.", "Up to 9 eV, the mean ε₂, smoothed by 0.1 eV, has peaks of 2.5 at 2.7 eV, 4.3 at 4.4 eV and 4.8 at 5.6 eV.", "The mean index rises by 0.3313 from 656 to 486 nm, for an Abbe number of 4.2, which doesn't count, since the crystal absorbs at or near those wavelengths.", "Sunlight (AM1.5G) offers 9.9 mA/cm² above the band gap of 2.24 eV, of which a film 500 nm thick on a mirror, with no reflection at its front, absorbs 7.3 by direct transitions. With only the radiative loss of a perfect absorber with that gap, a film's efficiency would be 13.1%.", "The remaining notes are on the crystal's structure and ground state.", "The crystal's relaxation began in space group P3m1 with 11 atoms in the primitive cell, and didn't keep that symmetry.", "The magnetic order is undecided, since an order that lay near or below parallel spins in rougher runs has no final run on this structure."]}, "run_times": {"this_property": ["HSE06 single point with band energies (11 atoms, 36 k-points, bands at 6 k-points, spin-polarised): 51 s on 16 vCPUs (AMD EPYC).", "r²SCAN+U+rVV10 single point with independent-particle optics (11 atoms, 150 k-points, 119 bands, k·p interpolation between the k-points, spin-polarised): 51 s on 16 vCPUs (AMD EPYC).", "r²SCAN+U+rVV10 single point with independent-particle optics (11 atoms, 150 k-points, 1 k-point for the optics, 35 empty bands, spin-polarised): 72 s on 16 vCPUs (AMD EPYC).", "Together these used 46 vCPU-minutes."]}}